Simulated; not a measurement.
{"formula": "Au2NiAl", "space_group": "P4/mmm", "property": "plasma frequency and Fermi velocity", "method": {"name": "r²SCAN", "program": "The DFT code and BoltzTraP2 26.3.1", "known_error": "In our tests on 28 metals, its plasma frequencies missed the measured ones by 13% in the median and were mostly too high, most of all in the magnets Fe and FeSn, at 1.7 and 2.6 times the measured."}, "notes": ["BoltzTraP2 interpolated the bands from 315 irreducible k-points. The sums over the Fermi surface are at 300 K, without spin–orbit coupling. The plasma frequency is Drude's, unscreened. All electrons are taken to have one mean free path λ, which isn't calculated. Correlations that make electrons heavier are left out."], "structure": {"cell": {"a": 4.034, "c": 3.62}, "sites": [["Au", "2e", 0, 0.5, 0.5], ["Ni", "1a", 0, 0, 0], ["Al", "1c", 0.5, 0.5, 0]], "relaxed_in": "r²SCAN", "starting_structure": "a calculated one from the Alexandria database"}, "values": {"plasma_frequency_eV": 5.7, "rms_fermi_velocity_1e5_m_per_s": 6.28, "resistivity_times_mean_free_path_1e-16_ohm_m2": 11.5, "lowest_plasma_frequency_eV": 3.94, "highest_plasma_frequency_eV": 6.41, "resistivity_times_mean_free_path_along_best_axis_1e-16_ohm_m2": 9.77, "resistivity_times_mean_free_path_along_worst_axis_1e-16_ohm_m2": 17.8}, "ground_state": {"method": "r²SCAN", "program": "dft", "energy_above_hull_meV_per_atom": 97, "magnetic_order": "none"}, "notes_on_the_results": {"notes": ["The plasma frequency is 6.41 eV in the ab plane and 3.94 along c, with a root mean square of 5.70. On their own k-mesh, these sums have 0.46 states per eV and atom at the Fermi level.", "The resistivity times λ is 9.77 × 10⁻¹⁶ Ω m² in the ab plane and 17.8 along c, with a harmonic mean of 11.5."]}, "run_times": {"this_property": ["r²SCAN single point with band energies, 3 runs (4 atoms, 700 k-points): from 10 s (bands at 125 k-points) to 18 s (bands at 320 k-points) on 4 vCPUs (Intel Xeon), summing to 42 s.", "BoltzTraP2, band interpolation and Boltzmann transport, 2 runs (4 atoms, 3 bands): 5 s (125 irreducible k-points) and 5 s (315 irreducible k-points) on 4 vCPUs (AMD EPYC).", "Together these used 3.5 vCPU-minutes."]}}